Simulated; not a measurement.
{"property": "core-level binding energies and their shifts (XPS)", "surface": "bare TiN(100)", "species": "AlMe2(OiPr) (isopropoxodimethylaluminium), adsorbed whole. Its O is bonded to 1 Ti of the surface; its Al is bonded to 1 N of the surface.", "structure_from": "r²SCAN+rVV10 in our DFT code relaxed it, after a search with a learned potential. It's the lowest structure found in which the adsorbate stays whole, and its reactions, which may lead lower, weren't searched for. In that functional it lies at -2.89 eV from the clean slab and the free adsorbate.", "series": ["Core levels after adsorption of compounds of Al on bare TiN(100), changing the ligands", "Core levels after adsorption of AlMe2(OiPr) on the metals, nitrides and oxides that meet in selective deposition, changing the surface"], "slab": "The slab was cut from the bulk crystal, with 4 atomic layers. The lowest 2 are held at the bulk's places. Here its cell has 52 Ti, 52 N, Al, 5 C, 13 H and O in all, on 1.16 nm², which makes 0.86 of the added species per nm².", "definition": "A binding energy is the energy that takes one electron out of that atom's core shell, with the other electrons relaxed and the nuclei held, as in the main line of an X-ray photoelectron spectrum (XPS). It counts from the Fermi level. For a shift from a gas, the clean face's work function is added. A shift is this line less the other, so that a positive one is a higher binding energy. Its initial-state part is the change in the depth of the shell's Kohn–Sham level without a hole, and its final-state part is the rest, which is negative where the hole is better screened. Satellites, multiplets and vibrations are left out.", "method": "Plane-wave PAW DFT in VASP 6.6.1, in r²SCAN, RPBE and PBEsol, all on that one structure, with a cutoff of 450 eV, real-space projectors, Gaussian smearing of 0.15 eV, a Γ-centred 3×3 mesh, and the Coulomb kernel cut off across the vacuum. The PAW files are Ti_sv, N_GW, Al_GW, C, H and O. Each energy is the difference of two self-consistent total energies, with and without the hole (ΔSCF). The hole is spherical and has no spin, and the rest of the core is frozen. The runs have no spin. The electron goes to the Fermi level. Our own classical correction, for a charge and its mirror image with the calculated dipole, takes out the repulsion of the hole's periodic images. Charges are Bader's, from critic2, and count the hole's own. They're only a rough guide to a shift, since a hole makes its atom's basin swell, and the border between two atoms of one element moves easily. So a species' gain of Bader electrons overstates what the hole draws from the slab, most of all where its atom is bonded to the surface. A bond here is a distance within about 0.4 Å of the sum of two covalent radii.", "scale": "The calculation gives only differences, so each functional is made to match one measured line of each element, which no shift depends on: Al 2p3/2 at 72.7 eV from the Fermi level in aluminium (as given by Preobrajenski et al., 2021); O 1s at 539.9 eV in H2O gas (as given by Ozaki et al., 2016); C 1s at 290.84 eV in CH4 gas (as given by Wang and Chong, 2025); Ti 2p3/2 at 453.8 eV from the Fermi level in titanium (as given by the X-Ray Data Booklet); N 1s at 405.52 eV in NH3 gas (as given by Jana and Herbert, 2023).", "known_errors": "Our lab check was on faces of metals, clean and with atoms or small molecules. r²SCAN missed 19 measured shifts of the substrate's own top atoms by 0.07 eV on average, or 20% of their mean size (RPBE by 0.06 eV and PBEsol by 0.06 eV), and by 0.1 at most, and had the right sign in 15 of the 15 of 0.2 eV or more. It missed 34 binding energies by 0.20 eV on average, or 0.05% (RPBE by 0.26 eV and PBEsol by 0.27 eV), and by 0.7 at most. In a change of those from one species or surface to another it missed by 0.29 eV, or 23% of the changes' mean size. That met our own marks. It had no case like this one, with such a species on this sort of substrate, so these values' errors may be larger. The scale of Al and Ti is set in a metallic crystal, and carries over to other materials less well. On such scales r²SCAN's binding energies of gases were off from measurements by -0.1 to +0.1 eV for Sn, -1.2 to -0.3 eV for Ti, -1.1 to -0.3 eV for Cr, +0.3 to +0.4 eV for Fe and +0.2 to +0.9 eV for Co (at most 0.3%), and no other element was tested. A distance between such a line and another element's has that error too, and shifts between like compounds should be surer. On the molecules by which we chose the PAW files, r²SCAN's shifts differed on average from those of all-electron PySCF, whose whole core relaxes, by 0.15 eV for Al (6%; 6 molecules; 0.09 eV in the final-state part alone), 0.03 eV for O (2%; 8 molecules; 0.05 eV in the final-state part alone), 0.05 eV for C (1%; 10 molecules; 0.03 eV in the final-state part alone), 0.09 eV for Ti (3%; 3 molecules; 0.10 eV in the final-state part alone) and 0.04 eV for N (1%; 8 molecules; 0.02 eV in the final-state part alone). In tests on Al, Cu or Ru, a line moved by 0.02 eV on average and 0.07 at most with the holes twice as far apart, at the same coverage (6 holes, in PBEsol); by 0.01 eV on average and 0.02 at most with a finer k-mesh (6 holes, in PBEsol); by 0.04 eV on average and 0.14 at most with a cutoff of 600 eV and exact projectors (6 holes, in r²SCAN). At the top of a tall species the holes' distance moved one by 0.11 eV. No thicker slab of a metal was tested. No shift of a surface species from a free molecule was checked against measurements, and such a one also has the error of the face's vacuum level. The lines are for this coverage, and include the field of the species in the other cells. In three PBEsol tests outside metals, a quarter of the coverage moved a line by 0.14 to 0.37 eV, or 14 to 27% of the species' change to the vacuum level. A line also depends on its structure: bonds 0.02 Å shorter moved one molecule's Hf 4f by 0.22 eV.", "substrate": {"about": "Its own lines are of a hole in a supercell of 128 atoms of the bulk crystal, at the slab's calculated lattice. The scales' crystals have lattices of their own, so even a pure metal's line can differ a little from the one that sets its scale.", "binding_energy_eV": {"Ti 2p3/2": {"r²SCAN": 454.73, "RPBE": 454.75, "PBEsol": 454.76}, "N 1s": {"r²SCAN": 397.22, "RPBE": 397.22, "PBEsol": 397.43}}, "clean_face's_work_function_eV": {"r²SCAN": 2.71, "RPBE": 2.63, "PBEsol": 2.91}, "work_function_with_the_species_in_r²SCAN_eV": 2.66}, "lines": [{"line": "Al 2p3/2", "atom": "Al1", "which_is": "Al in AlMe2(OiPr), bonded to O and 2 C, and to N of the surface", "atoms_like_it_with_itself": 1, "bond_lengths_ang": {"O": [1.79], "C": [1.98, 1.99], "surface N": [1.92]}, "height_over_the_clean_face's_outermost_heavy_atom_ang": 2.0, "doubt": "With a hole in every cell the work function is under 2 eV, so the species probably draws too many electrons. In one such test, putting the holes twice as far apart cut those by 30%, and the line by 0.11 eV.", "binding_energy_eV": {"r²SCAN": 73.88, "RPBE": 73.79, "PBEsol": 73.63}, "shifts": [{"from": "free AlMe2(OiPr)'s Al bonded to O and 2 C", "eV": {"r²SCAN": -2.85, "RPBE": -2.93, "PBEsol": -2.83}, "initial-state_part_in_r²SCAN_eV": -0.61, "final-state_part_in_r²SCAN_eV": -2.24}], "in_r²SCAN": {"bader_charge_without_and_with_the_hole_e": [2.35, 2.51], "species'_gain_of_bader_electrons_with_the_hole": 0.48, "correction_for_the_hole's_images_already_included_eV": -0.04}}, {"line": "O 1s", "atom": "O2", "which_is": "O in AlMe2(OiPr), bonded to C and Al, and to Ti of the surface", "atoms_like_it_with_itself": 1, "bond_lengths_ang": {"C": [1.42], "Al": [1.79], "surface Ti": [2.1]}, "height_over_the_clean_face's_outermost_heavy_atom_ang": 2.0, "doubt": "With a hole in every cell the work function is under 2 eV, so the species probably draws too many electrons. In one such test, putting the holes twice as far apart cut those by 30%, and the line by 0.11 eV.", "binding_energy_eV": {"r²SCAN": 532.48, "RPBE": 532.33, "PBEsol": 532.42}, "shifts": [{"from": "free AlMe2(OiPr)'s O bonded to C and Al", "eV": {"r²SCAN": -1.61, "RPBE": -1.74, "PBEsol": -1.6}, "initial-state_part_in_r²SCAN_eV": 0.35, "final-state_part_in_r²SCAN_eV": -1.96}], "in_r²SCAN": {"bader_charge_without_and_with_the_hole_e": [-1.38, -0.81], "species'_gain_of_bader_electrons_with_the_hole": 0.33, "correction_for_the_hole's_images_already_included_eV": -0.06}}, {"line": "C 1s", "atom": "C3", "which_is": "C in AlMe2(OiPr), bonded to 3 H and Al", "atoms_like_it_with_itself": 2, "bond_lengths_ang": {"H": [1.09, 1.1, 1.1], "Al": [1.98]}, "height_over_the_clean_face's_outermost_heavy_atom_ang": 2.8, "doubt": "With a hole in every cell the work function is under 2 eV, so the species probably draws too many electrons. In one such test, putting the holes twice as far apart cut those by 30%, and the line by 0.11 eV.", "binding_energy_eV": {"r²SCAN": 284.64, "RPBE": 284.56, "PBEsol": 284.54}, "shifts": [{"from": "free AlMe2(OiPr)'s C bonded to 3 H and Al", "eV": {"r²SCAN": -2.23, "RPBE": -2.38, "PBEsol": -2.23}, "initial-state_part_in_r²SCAN_eV": -0.18, "final-state_part_in_r²SCAN_eV": -2.05}], "in_r²SCAN": {"bader_charge_without_and_with_the_hole_e": [-0.76, -1.39], "species'_gain_of_bader_electrons_with_the_hole": 0.44, "correction_for_the_hole's_images_already_included_eV": -0.03}}, {"line": "C 1s", "atom": "C4", "which_is": "C in AlMe2(OiPr), bonded to H, O and 2 C", "atoms_like_it_with_itself": 1, "bond_lengths_ang": {"H": [1.1], "O": [1.42], "C": [1.52, 1.52]}, "height_over_the_clean_face's_outermost_heavy_atom_ang": 3.2, "doubt": "With a hole in every cell the work function is under 2 eV, so the species probably draws too many electrons. In one such test, putting the holes twice as far apart cut those by 30%, and the line by 0.11 eV.", "binding_energy_eV": {"r²SCAN": 287.88, "RPBE": 287.7, "PBEsol": 287.69}, "shifts": [{"from": "free AlMe2(OiPr)'s C bonded to H, O and 2 C", "eV": {"r²SCAN": -1.31, "RPBE": -1.46, "PBEsol": -1.34}, "initial-state_part_in_r²SCAN_eV": 0.39, "final-state_part_in_r²SCAN_eV": -1.7}], "in_r²SCAN": {"bader_charge_without_and_with_the_hole_e": [0.56, -0.53], "species'_gain_of_bader_electrons_with_the_hole": 0.44, "correction_for_the_hole's_images_already_included_eV": -0.06}}, {"line": "C 1s", "atom": "C5", "which_is": "C in AlMe2(OiPr), bonded to 3 H and C", "atoms_like_it_with_itself": 2, "bond_lengths_ang": {"H": [1.09, 1.09, 1.1], "C": [1.52]}, "height_over_the_clean_face's_outermost_heavy_atom_ang": 3.2, "doubt": "With a hole in every cell the work function is under 2 eV, so the species probably draws too many electrons. In one such test, putting the holes twice as far apart cut those by 30%, and the line by 0.11 eV.", "binding_energy_eV": {"r²SCAN": 286.05, "RPBE": 285.94, "PBEsol": 285.85}, "shifts": [{"from": "free AlMe2(OiPr)'s C bonded to 3 H and C", "eV": {"r²SCAN": -1.53, "RPBE": -1.69, "PBEsol": -1.57}, "initial-state_part_in_r²SCAN_eV": 0.35, "final-state_part_in_r²SCAN_eV": -1.88}], "in_r²SCAN": {"bader_charge_without_and_with_the_hole_e": [0.07, -1.14], "species'_gain_of_bader_electrons_with_the_hole": 0.49, "correction_for_the_hole's_images_already_included_eV": -0.04}}, {"line": "Ti 2p3/2", "atom": "Ti6", "which_is": "surface Ti bonded to 5 N, and to O of the species", "atoms_like_it_with_itself": 1, "bond_lengths_ang": {"N": [2.03, 2.09, 2.13, 2.14, 2.24], "species O": [2.1]}, "height_over_the_clean_face's_outermost_heavy_atom_ang": -0.1, "binding_energy_eV": {"r²SCAN": 454.93, "RPBE": 454.92, "PBEsol": 454.92}, "shifts": [{"from": "the substrate's own line", "eV": {"r²SCAN": 0.2, "RPBE": 0.16, "PBEsol": 0.16}, "initial-state_part_in_r²SCAN_eV": 0.28, "final-state_part_in_r²SCAN_eV": -0.08}], "in_r²SCAN": {"bader_charge_without_and_with_the_hole_e": [1.89, 1.51], "correction_for_the_hole's_images_already_included_eV": 0.0}}, {"line": "N 1s", "atom": "N7", "which_is": "surface N bonded to 5 Ti, and to Al of the species", "atoms_like_it_with_itself": 1, "bond_lengths_ang": {"Ti": [2.19, 2.19, 2.19, 2.2, 2.24], "species Al": [1.92]}, "height_over_the_clean_face's_outermost_heavy_atom_ang": 0.1, "binding_energy_eV": {"r²SCAN": 397.15, "RPBE": 397.13, "PBEsol": 397.33}, "shifts": [{"from": "the substrate's own line", "eV": {"r²SCAN": -0.07, "RPBE": -0.09, "PBEsol": -0.1}, "initial-state_part_in_r²SCAN_eV": -0.2, "final-state_part_in_r²SCAN_eV": 0.13}], "in_r²SCAN": {"bader_charge_without_and_with_the_hole_e": [-2.0, -1.62], "correction_for_the_hole's_images_already_included_eV": 0.0}}], "agreement_of_the_functionals": {"shifts_whose_sign_they_agree_on": 6, "shifts_whose_sign_they_disagree_on": 0, "other_shifts_within_0.1_eV_of_zero_in_one_or_more": 1, "their_mean_span": "0.11 eV, or 8% of the shifts' mean size"}, "clean_face's_top_atoms'_binding_energies_in_r²SCAN_eV": ["N bonded to 5 Ti, 0.0 Å deep: 396.83", "Ti bonded to 5 N, 0.2 Å deep: 454.80", "N bonded to 6 Ti, 2.2 Å deep: 397.44", "Ti bonded to 6 N, 2.2 Å deep: 454.55"], "structure": {"about": "In Å, with z along the outward normal. The atoms with lines are numbered, and the rest of the species and the slab's nearest atoms follow.", "cell_ang": [[10.77, 0.0, 0.0], [0.0, 10.77, 0.0], [0.0, 0.0, 21.0]], "atoms": ["Al1 0.00 0.00 0.00", "O2 -1.76 -0.32 0.03", "C3 0.34 1.78 0.81", "C4 -2.60 -0.50 1.16", "C5 -3.69 0.56 1.19", "Ti6 -1.99 -0.36 -2.06", "N7 0.20 0.07 -1.90", "C 0.93 -1.59 0.75", "H 1.99 -1.42 0.94", "H 0.87 -2.56 0.23", "H 0.45 -1.78 1.72", "H 1.40 2.02 0.92", "H -0.10 1.77 1.82", "H -0.12 2.65 0.33", "C -3.17 -1.92 1.17", "H -3.70 -2.12 2.10", "H -2.37 -2.65 1.06", "H -3.89 -2.04 0.35", "H -1.97 -0.38 2.06", "H -3.25 1.55 1.10", "H -4.39 0.40 0.37", "H -4.25 0.51 2.12", "N -3.98 -0.77 -2.03", "N -1.88 -0.35 -4.14", "N -2.31 1.74 -2.05", "N -1.47 -2.44 -2.04", "Ti -0.22 2.20 -2.13", "Ti 0.62 -2.07 -2.12", "Ti 2.34 0.49 -2.17", "Ti 0.17 0.06 -4.10", "Ti -3.53 -2.85 -2.17", "Ti -4.38 1.32 -2.16", "N 1.03 -4.09 -2.00", "N -0.64 4.21 -2.00", "Ti -3.93 -0.76 -4.17", "Ti -2.28 1.71 -4.16", "Ti -1.46 -2.40 -4.16", "N 1.86 2.56 -2.03", "N 2.69 -1.59 -2.03", "N -0.22 2.13 -4.15", "N 0.60 -2.00 -4.15", "N 2.26 0.48 -4.15", "N 4.34 0.90 -2.00", "N 5.16 -3.26 -2.01", "Ti -6.01 -1.18 -2.18", "Ti 3.10 -3.66 -2.17"]}, "run_times": ["the ground state of a slab in VASP, in PBEsol and then RPBE and then r²SCAN (124 atoms): 1,566 s on 16 vCPUs (AMD EPYC).", "a core hole of a slab in VASP, in PBEsol and then RPBE and then r²SCAN, 7 runs (124 atoms): 2,669 to 4,169 s each on 16 vCPUs (AMD EPYC, Intel Xeon)."]}